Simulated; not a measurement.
{"formula": "MnAu2F8", "space_group": "P2_1/c", "property": "refractive index and optical absorption", "method": {"name": "r²SCAN+U by independent particles, moved to HSE06's gap, without excitons, local fields, phonons or spin–orbit coupling", "program": "dft", "known_error": "We have no test on magnets, and in our tests on 54 other crystals with direct gaps over 1.2 eV, it missed the refractive index measured below the gap by 3% on average."}, "notes": ["In a magnet one shift for all transitions is crude, and those within an ion's own shell, which colour many such crystals, are missing. If p, d or f levels of Au form a band edge, spin–orbit coupling mixes them, which can brighten a weak or forbidden transition, though not one that parity forbids.", "The onsets share the error of HSE06's gap. We have no test on such magnets, and in our tests on 44 magnetic insulators of 3d metals HSE06 missed the measured gap by 0.7 eV on average.", "The remaining notes are on the crystal's structure and ground state.", "In our tests on five chlorides and bromides, the gap in r²SCAN with a U was up to 1.5 eV too narrow. We have tested no fluoride, whose gap may be several eV too narrow.", "r²SCAN+U can choose the wrong magnetic order, or give one to a crystal that really has none."], "values": {"refractive_index_at_long_wavelengths": 1.79, "electronic_permittivity": 3.21, "refractive_index_at_589_nm": 1.92, "refractive_index_at_589_nm_by_polarisation": {"along b": 1.65, "at 33° from c": 1.99, "at 53° from a": 2.09}, "birefringence_at_long_wavelengths": 0.318, "birefringence_at_589_nm": 0.443, "abbe_number": null, "onset_of_direct_absorption_at_1_per_μm_eV": 2.66, "onset_above_band_gap_eV": 0.02, "onset_of_direct_absorption_at_10_per_μm_eV": 2.89, "direct_absorption_at_589_nm_per_μm": 0, "efficiency_of_an_ideal_solar_cell_0.5_μm_thick_by_direct_absorption_percent": 8.8}, "structure": {"cell": {"a": 5.644, "b": 5.527, "c": 11.07, "beta": 110.07}, "sites": [["Mn", "2a", 0, 0, 0], ["Au", "4e", 0.3681, 0.2008, 0.3358], ["F", "4e", 0.0715, 0.1012, 0.1928], ["F", "4e", 0.1732, 0.2004, 0.4524], ["F", "4e", 0.3325, 0.6963, 0.5238], ["F", "4e", 0.4417, 0.6974, 0.2777]], "relaxed_in": "r²SCAN+U (U = 1.7 eV on Mn)", "starting_structure": "a guess, made by putting other elements into another crystal's structure, and relaxing or resizing it with learned potentials"}, "ground_state": {"method": "r²SCAN+U", "program": "dft", "energy_above_hull_meV_per_atom": 14, "magnetic_order": "antiferromagnetic"}, "notes_on_the_results": {"notes": ["Every transition is moved up by 1.13 eV, which makes the least direct gap 2.64 eV, as in HSE06. That is also its band gap.", "The transition across r²SCAN+U's least direct gap is weak: its Kane energy 2|p|²/m is 0.12 eV, as a mean over polarisations. That is summed over the 2 transitions within about 0.03 eV of the lowest. No transition at that point up to 3.0 eV higher has a mean Kane energy of 1 eV.", "The polarisations' onsets lie close together: their spread, from where one reaches 1 per μm to where all do, is 0.08 eV.", "Up to 10 eV, the mean ε₂, smoothed by 0.1 eV, has peaks of 3.8 at 3.1 eV, 1.0 at 4.4 eV, 0.70 at 5.7 eV and 4.6 at 7.6 eV.", "The mean index rises by 0.2160 from 656 to 486 nm, for an Abbe number of 4.3, which doesn't count, since the crystal absorbs at or near those wavelengths.", "Sunlight (AM1.5G) offers 4.6 mA/cm² above the band gap of 2.64 eV, of which a film 500 nm thick on a mirror, with no reflection at its front, absorbs 4.1. With only the radiative loss of a perfect absorber with that gap, a film's efficiency would be 8.8%."]}, "run_times": {"this_property": ["HSE06 single point with band energies (44 atoms, 12 k-points, bands at 8 k-points, spin-polarised): 2.0 min on 32 vCPUs (AMD EPYC).", "r²SCAN+U single point with independent-particle optics (44 atoms, 72 k-points, 374 bands, k·p interpolation between the k-points, spin-polarised): 4.2 min on 16 vCPUs (AMD EPYC).", "r²SCAN+U single point with independent-particle optics (44 atoms, 72 k-points, 1 k-point for the optics, 83 empty bands, spin-polarised): 77 s on 16 vCPUs (AMD EPYC).", "Together these used 2.5 vCPU-hours."]}}